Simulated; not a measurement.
{"formula": "V7Co", "space_group": "I4/mmm", "property": "electric field gradients and quadrupole couplings", "method": {"name": "r²SCAN", "program": "dft", "known_error": "In our tests on 74 crystals, none a known magnet or with a U, 83 quadrupole couplings lay typically 10% from the measured ones, but small ones can be far off, and in four salts with nearly degenerate d orbitals Fe's Mössbauer splittings were mostly 1.6 to 3 times too large."}, "notes": ["The gradients are for atoms at rest. Vzz is the tensor's principal value of largest size. A coupling is the size of eQVzz/h, for the isotope's tabulated quadrupole moment Q (Stone, IAEA, INDC(NDS)-0833, 2021). A site's number counts its element's sites in the structure's order.", "The gradients are those of the magnetic state, whose order, uneven filling of the orbitals or slight distortion can give a site a gradient or an asymmetry that the structure's symmetry forbids. Where it makes a site's atoms differ, the largest is given. An NQR line leaves out the hyperfine field of that order, which would split it.", "The remaining notes are on the crystal's structure and ground state.", "r²SCAN puts the magnetic metals Cr, Fe and Co too low in energy beside many of their compounds, so one that has been made can seem unstable, most of all where that element is among its competing phases.", "r²SCAN can give a metal moments that are too large, or that the real one lacks, and can choose the wrong order."], "caution": "Some of these results are doubtful; see the notes after them.", "values": {"sites": {"V1": {"Vzz_1e21_V_per_m2": -3.75, "asymmetry": 0.0, "Vzz_axis": "along c", "isotope": "51V", "quadrupole_coupling_size_MHz": 4.71, "highest_NQR_line_MHz": 1.01}, "V2": {"Vzz_1e21_V_per_m2": 1.66, "asymmetry": 0.0, "Vzz_axis": "along c", "isotope": "51V", "quadrupole_coupling_size_MHz": 2.08, "highest_NQR_line_MHz": 0.446}, "V3": {"Vzz_1e21_V_per_m2": -0.29, "asymmetry": 0.2, "Vzz_axis": "at right angles to c", "isotope": "51V", "quadrupole_coupling_size_MHz": 0.37, "highest_NQR_line_MHz": 0.079}, "Co": {"Vzz_1e21_V_per_m2": 0.99, "asymmetry": 0.0, "isotope": "59Co", "quadrupole_coupling_size_MHz": 10.0, "highest_NQR_line_MHz": 2.15}}}, "structure": {"cell": {"a": 4.159, "c": 11.807}, "sites": [["V", "2a", 0, 0, 0], ["V", "4e", 0, 0, 0.2459], ["V", "8g", 0, 0.5, 0.1237], ["Co", "2b", 0, 0, 0.5]], "relaxed_in": "r²SCAN", "starting_structure": "a calculated one from the Alexandria database"}, "ground_state": {"method": "r²SCAN", "program": "dft", "energy_above_hull_meV_per_atom": 12, "magnetic_order": "ferrimagnetic"}, "notes_on_the_results": {"notes": ["By Löwdin's projections, V1's d orbitals hold 4.11 electrons, and dxy + dx²−y² − (dxz + dyz)/2 − dz² is 0.00, with z along the axis of Vzz; V2's d orbitals hold 4.06 electrons, and dxy + dx²−y² − (dxz + dyz)/2 − dz² is 0.00, with z along the axis of Vzz; V3's d orbitals hold 4.02 electrons, and dxy + dx²−y² − (dxz + dyz)/2 − dz² is −0.13, with z along the axis of Vzz. These counts move charge from anions to cations, so they compare only between sites with like neighbours, and to about 0.03 electron. A positive imbalance makes Vzz more positive, but uneven p orbitals, which aren't counted, often outweigh it.", "At Co, a coarser mesh of k-points may change the gradient by up to a quarter, or by 0.04 × 10²¹ V/m² where it is small."]}, "run_times": {"this_property": ["r²SCAN single point with electric field gradients, 2 runs (8 atoms, spin-polarised): 45 s (1,944 k-points) and 1.8 min (4,000 k-points) on 16 vCPUs (AMD EPYC).", "r²SCAN single point (8 atoms, 864 k-points, spin-polarised): 19 min on 4 vCPUs (Intel Xeon).", "Together these used 1.9 vCPU-hours."]}}